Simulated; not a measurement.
{"formula": "CeRh2P2", "space_group": "P4/nmm", "property": "surface energy and work function", "of": {"face": "(0 0 1)", "terminations": ["half a plane of P, with Ce at 1.13 Å beneath it as cut", "half a plane of P, with 2 Rh at 1.30 Å beneath it as cut"]}, "method": {"name": "r²SCAN on a slab", "program": "our DFT code", "known_error": "In our r²SCAN tests on four faces of Fe and Ni, work functions were 0.25 to 1.0 eV too low, and Fe's mean surface energy matched measurement; other magnets' are untested."}, "notes": ["The slab was started in the crystal's magnetic order, and no other was tried at the face.", "Its f electrons can settle in other orbitals than the crystal's, which isn't checked directly. In our tests that moved a metal's surface energy by about 0.1 J/m², and made an oxide's far too high.", "The surface stress is rough: in our test on one face of a metal, it went from 0.8 to 1.9 N/m with the mesh and the thickness.", "The moments are sizes, for each element's outermost atoms, however deep those lie. Each is within a sphere whose radius is about 0.4 of its atom's shortest bond, so a change in that bond at the face changes the value by that alone.", "The cut leaves half of one plane on each side, and a face that ends in a whole plane can have very different values.", "The slab's two sides differ, so its energy and stress are their means, and any pair of numbers is in the order of the terminations.", "The slab is bare and stoichiometric. A learned potential (PET-OMat) chose its cut and starting positions, from which r²SCAN relaxed it, with its middle held. A reconstruction may have been missed, and no other thickness was tried.", "The remaining notes are on the crystal's structure and ground state.", "r²SCAN leaves the 4f electron of trivalent Ce at the Fermi level, which can make an insulator a metal. A partly filled 4f shell has several states in r²SCAN, and a calculation can end in one that is up to 0.1 eV per atom above the lowest.", "r²SCAN can give a metal moments that are too large, or that the real one lacks, and can choose the wrong order."], "caution": "Some of these results are doubtful; see the notes after them.", "structure": {"origin_choice": 2, "cell": {"a": 4.172, "c": 9.455}, "sites": [["Ce", "2c", 0.25, 0.25, 0.2578], ["Rh", "2a", 0.75, 0.25, 0], ["Rh", "2c", 0.25, 0.25, 0.611], ["P", "2b", 0.75, 0.25, 0.5], ["P", "2c", 0.25, 0.25, 0.8621]], "relaxed_in": "r²SCAN", "starting_structure": "a calculated one from the Materials Project", "slab": {"atoms": 40, "thickness_A": 18.9, "surface_cell": {"a": 5.89, "b": 5.92, "gamma": 90.0}}}, "values": {"mean_surface_energy_J_per_m2": 1.53, "work_function_eV": [3.99, 4.73], "mean_tensile_surface_stress_averaged_over_directions_N_per_m": -0.2, "outer_atoms_move_out_from_slab_middle_A": [{"P": -0.07}, {"P": -0.41}], "moment_within_spheres_of_topmost_atoms_μB": [{"Ce": 0.94}, {"Ce": 0.74}], "their_moment_within_spheres_in_the_crystal_μB": [{"Ce": 0.75}, {"Ce": 0.75}]}, "ground_state": {"method": "r²SCAN", "program": "our DFT code", "energy_above_hull_meV_per_atom": 0, "magnetic_order": "antiferromagnetic"}, "repeats": [{"of": "a slab", "report": ["VASP gave no result for this slab. A run needed more time or memory than it was given."]}], "notes_on_the_results": {"notes": ["Those differ slightly, which adds to the error of any difference between the runs, and can by itself fail a check.", "The final run, on a finer mesh than the relaxation's, leaves forces of up to 0.09 eV/Å, so the moves are rough.", "The cut breaks 23.0 Ce–Rh (3.21 Å), 14.4 Rh–P (2.37 to 2.46 Å) and 11.5 Ce–P (3.15 to 3.17 Å) bonds per nm², for the two new faces together.", "Another cut of this face gives 1.63 J/m².", "The remaining notes are on the crystal's structure and ground state.", "Learned potentials relaxed some other structures of this formula and put them higher, and DFT didn't calculate them, so one may still be lower.", "In its magnetic order, a distortion strains the crystal by up to 0.3%, which is averaged out in the structure that is given."]}, "run_times": {"this_property": ["The learned potential PET-OMat, first guess at the structure, which DFT may not use (20 atoms): 9 s on 4 vCPUs (AMD EPYC).", "The learned potential PET-OMat, screening and relaxations of candidate slabs, 4 runs: from 43 s (at most 96 atoms, 1 face) to 4.0 min (at most 125 atoms, 6 faces) on 16 vCPUs (AMD EPYC), summing to 8.4 min.", "Our DFT code, r²SCAN relaxation in a fixed cell, 3 runs (spin-polarised, cell with vacuum): from 3.4 min (40 atoms, 49 k-points, 4 steps) to 10 min (60 atoms, 28 k-points, 8 steps) on 16 vCPUs (AMD EPYC), summing to 18 min.", "Our DFT code, r²SCAN single point, 6 runs (spin-polarised): from 95 s (20 atoms, 700 k-points) to 12 min (60 atoms, 42 k-points, cell with vacuum) on 16 vCPUs (AMD EPYC), summing to 36 min.", "Our DFT code, r²SCAN relaxation in a fixed cell, with its SCF unconverged (40 atoms, 49 k-points, spin-polarised, cell with vacuum): 35 min on 16 vCPUs (AMD EPYC).", "Our DFT code, r²SCAN relaxation in a fixed cell (40 atoms, 49 k-points, spin-polarised, cell with vacuum, 4 steps): 93 min on 32 vCPUs (AMD EPYC).", "Our DFT code, r²SCAN relaxation in a fixed cell (40 atoms, 49 k-points, spin-polarised, cell with vacuum, 5 steps): 50 min on 16 vCPUs (AMD EPYC).", "Our DFT code, r²SCAN single point, with its SCF unconverged, 2 runs (40 atoms, 100 k-points, spin-polarised, cell with vacuum): 86 to 87 min each on 16 vCPUs (AMD EPYC).", "Our DFT code, r²SCAN single point, 2 runs (40 atoms, 100 k-points, spin-polarised, cell with vacuum): 2.0 to 2.6 h each on 32 vCPUs (Intel Xeon).", "Together these used 284 vCPU-hours.", "These runs were for 5 cuts of its faces together."]}}